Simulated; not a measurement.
{"formula": "FeZn6", "space_group": "Fm-3m", "property": "magnetic ground state among collinear orders", "method": {"name": "r²SCAN", "program": "dft", "known_error": "On metals of V to Ni other than oxides and halides in our tests, it told rightly whether a magnet has a net moment or is an antiferromagnet in 82 of 96, made strong magnets' net moments 14% too large on average, and gave moments to 13 of 22 that have no magnetic order. Its competing phases and elements may have used any of our builds. Put on one zero, their energies agreed within 0.13 meV per atom in nine of ten, but about one magnetic run in fifty ended in another state."}, "notes": ["The moments are spins alone, and a site's is that within a sphere whose radius is about 0.4 of its atom's shortest bond.", "r²SCAN puts the magnetic metals Cr, Fe and Co too low in energy beside many of their compounds, so one that has been made can seem unstable, most of all where that element is among its competing phases.", "Plain r²SCAN's moments in the antiferromagnetic metals that we tested were about right where the measured ones are large, but 1 to 2 μB too high where those are about 2 μB or less. Plain r²SCAN also gives moments, small or large, to many metals that have no magnetic order."], "caution": "Some of these results are doubtful; see the notes after them.", "structure": {"cell": {"a": 7.404}, "sites": [["Fe", "4a", 0, 0, 0], ["Zn", "24d", 0, 0.25, 0.25]], "relaxed_in": "r²SCAN", "starting_structure": "a calculated one, made by putting other elements into a structure from the Materials Project or the Crystallography Open Database and relaxing it with the learned potential PET-OMat"}, "values": {"magnetic_order": "antiferromagnetic", "kind_of_order_is_decided_in_this_method": true, "net_moment_μB_per_formula_unit": 0.0, "site_moments_μB": {"Fe": [2.32, -2.32], "Zn": [0.04, -0.04, 0.0]}, "list_of_orders": [{"order": "the ground state's order (spins opposed in 1/4 of the Fe–Fe pairs at 5.23 Å and half at 7.40 Å)", "energy_meV_per_magnetic_atom": -5.0}, {"order": "parallel spins", "energy_meV_per_magnetic_atom": 0}, {"order": "spins opposed in half of the Fe–Fe pairs at 5.23 Å and all at 7.40 Å", "energy_meV_per_magnetic_atom": 60}, {"order": "spins opposed in 2/3 of the Fe–Fe pairs at 5.23 Å and none at 7.40 Å", "energy_meV_per_magnetic_atom": 65}]}, "ground_state": {"method": "r²SCAN", "program": "dft", "energy_above_hull_meV_per_atom": 31}, "notes_on_the_results": {"notes": ["By their coarse meshes of k-points, the list's energies can be several meV off.", "Spins are opposed in 1/4 of the Fe–Fe pairs at 5.24 Å and in half at 7.40 Å. The spins form (111) layers 4.3 Å apart, two up and two down.", "This is the lowest state found from nine collinear starts. The list's distances and energies, per Fe, are from rougher runs with fewer k-points, on the structure relaxed from parallel spins. With the two compared states relaxed and with the full k-points, this state lies 10.5 meV per Fe below parallel spins. The list leaves out further states, from +117 up.", "By our own fit to the orders' energies, the couplings compete. So a non-collinear order, which this search leaves out, is likely to be lower.", "In its magnetic order, a distortion strains the crystal by up to 0.2% and shifts atoms by up to 0.02 Å, which is averaged out in the structure that is given."]}}